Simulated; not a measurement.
{"formula": "MgCo2Al", "space_group": "P4/mmm", "property": "magnetic ground state among collinear orders", "method": {"name": "r²SCAN", "program": "dft", "known_error": "On metals of V to Ni other than oxides and halides in our tests, it told rightly whether a magnet has a net moment or is an antiferromagnet in 82 of 96, made strong magnets' net moments 14% too large on average, and gave moments to 13 of 22 that have no magnetic order. Its competing phases and elements may have used any of our builds. Put on one zero, their energies agreed within 0.13 meV per atom in nine of ten, but about one magnetic run in fifty ended in another state."}, "notes": ["The moments are spins alone, and a site's is that within a sphere whose radius is about 0.4 of its atom's shortest bond.", "r²SCAN puts the magnetic metals Cr, Fe and Co too low in energy beside many of their compounds, so one that has been made can seem unstable, most of all where that element is among its competing phases.", "Plain r²SCAN's moments in the antiferromagnetic metals that we tested were about right where the measured ones are large, but 1 to 2 μB too high where those are about 2 μB or less. Plain r²SCAN also gives moments, small or large, to many metals that have no magnetic order."], "caution": "Some of these results are doubtful; see the notes after them.", "structure": {"cell": {"a": 2.901, "c": 6.17}, "sites": [["Mg", "1a", 0, 0, 0], ["Co", "2h", 0.5, 0.5, 0.2737], ["Al", "1b", 0, 0, 0.5]], "relaxed_in": "r²SCAN", "starting_structure": "a guess, made by putting other elements into a known structure and scaling its cell"}, "values": {"magnetic_order": "antiferromagnetic", "kind_of_order_is_decided_in_this_method": true, "net_moment_μB_per_formula_unit": 0.0, "site_moments_μB": {"Co": [1.25, -1.25]}, "list_of_orders": [{"order": "the ground state's order (spins opposed in none of the Co–Co pairs at 2.79 Å, all at 2.90 Å and none at 3.38 Å)", "energy_meV_per_magnetic_atom": -66}, {"order": "spins opposed in none of the Co–Co pairs at 2.79 Å, all at 2.90 Å and all at 3.38 Å", "energy_meV_per_magnetic_atom": -52}, {"order": "spins opposed in all of the Co–Co pairs at 2.79 Å, all at 2.90 Å and none at 3.38 Å", "energy_meV_per_magnetic_atom": -33}, {"order": "spins opposed in none of the Co–Co pairs at 2.79 Å, none at 2.90 Å and all at 3.38 Å (0.3 μB on Co)", "energy_meV_per_magnetic_atom": -4.3}, {"order": "no moments", "energy_meV_per_magnetic_atom": 0}]}, "ground_state": {"method": "r²SCAN", "program": "dft", "energy_above_hull_meV_per_atom": 168}, "notes_on_the_results": {"notes": ["By their coarse meshes of k-points, the list's energies can be several meV off.", "Spins are parallel out to 2.79 Å, and opposed in all of the Co–Co pairs at 2.90 Å and in none at 3.38 Å. The spins form alternating (110) layers, 2.1 Å apart.", "This is the lowest state found from 21 collinear starts. The list's distances and energies, per Co, are from rougher runs with fewer k-points, on one structure close to the final one. With the two compared states relaxed and with the full k-points, this state lies 22 meV per Co below the state without moments."]}}